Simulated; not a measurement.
{"formula": "Rb2PbCl4F2", "space_group": "C2/m", "property": "band gap", "method": {"name": "HSE06, without phonons or spin–orbit coupling, but for the values that name the coupling", "program": "dft", "known_error": "In our tests on 150 semiconductors to which it gave 1 to 4 eV, HSE06 missed the measured gap by 0.3 eV on average, and was up to about 1 eV too narrow in ionic ones."}, "notes": ["The change that spin–orbit coupling makes to the gap is from HSE06 made self-consistent with it.", "If this is a halide perovskite, its gap with the coupling is far too narrow: in our tests by 0.5 eV with germanium, and in static cubic cells by 1.1 to 2.1 with tin and 1.5 with lead."], "structure": {"cell": {"a": 11.386, "b": 7.089, "c": 5.716, "beta": 101.47}, "sites": [["Rb", "4i", 0.3306, 0, 0.6791], ["Pb", "2a", 0, 0, 0], ["Cl", "8j", 0.0987, 0.2549, 0.7997], ["F", "4i", 0.1494, 0, 0.282]], "relaxed_in": "r²SCAN+rVV10", "starting_structure": "a calculated one from the Alexandria database"}, "values": {"band_gap_eV": 3.08, "gap_type": "direct", "valence_top_at": "Γ", "conduction_bottom_at": "Γ", "least_direct_gap_eV": 3.08, "band_gap_with_spin_orbit_eV": 3.1, "least_direct_gap_with_spin_orbit_eV": 3.1}, "ground_state": {"method": "r²SCAN+rVV10", "program": "dft", "energy_above_hull_meV_per_atom": 28, "band_gap_eV": 2.25, "band_gap_with_spin_orbit_eV": 2.28, "magnetic_order": "none"}, "run_times": {"this_property": ["HSE06 single point with band energies (9 atoms, 48 k-points, bands at 3 k-points): 27 s on 16 vCPUs (Intel Xeon).", "HSE06 single point (9 atoms, 3×3×3 k-mesh): 15 s on 16 vCPUs (Intel Xeon).", "HSE06+SOC single point (9 atoms, 3×3×3 k-mesh): 27 s on 16 vCPUs (AMD EPYC).", "Together these used 18 vCPU-minutes."]}}